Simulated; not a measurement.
{"series": "A radical takes an atom from the surface (the etchant: Cl; the atom's end groups: H; the atom's bonds to the solid: 3; the kind of bond: an end group's)", "what_changes": "the surface and its site", "about": "These values are gathered from the members' own records, and the series may have further members that aren't given here. A pair of members is compared in the methods that have both. The methods disagree on it if two put it in opposite orders, each by more than any stated margin, and it's otherwise too close to tell if one is within that margin. Signs are counted likewise. A percentage is null where the mean size is within the margin. Agreement between methods doesn't show that they're right.", "quantities": [{"quantity": "the reaction energy, in eV", "methods_and_checks": ["Plane-wave PAW DFT on slabs in VASP 6.6.1, with no zero-point terms. A learned potential proposed the structures, r²SCAN+rVV10 converged them, and any other method is a single point on those. For five abstractions of H from silanes and germane by H or Br atoms in the gas, whose measured activation energies are 0.03 to 0.22 eV, r²SCAN+rVV10 and HSE06-D3(BJ) gave no barrier, and CCSD(T) on r²SCAN+rVV10's paths was 67% too low, so all missed our mark. These checks, and any counts of repeated searches, are from calculations in our DFT code, another code. The quickest 26 of 28 steps that were searched afresh in both codes had the same sort of outcome, though in one a search found only a part of the path. Their r²SCAN+rVV10 barriers and other energies differed by a mean 0.018 eV (under 2%), and by at most 0.05 eV but for two reaction energies (0.13 and 0.28 eV), whose searches probably found different products. The other 2 weren't compared. RPBE has no dispersion term, so can put a state that dispersion binds, as it does a large adsorbed molecule, far too high. The methods' agreement is therefore also counted without it."], "members": [{"member": "4H-SiC(0001), with one H on each top Si atom; site 1; (*C)₃SiH; bond to H", "note": "Its own record lists a doubt.", "r²SCAN+rVV10": -0.64, "HSE06-D3(BJ)": -0.58, "rev-vdW-DF2": -0.69, "RPBE": -0.76}, {"member": "Si₀.₅Ge₀.₅(100)-(2×1), with one H on each dimer atom; site 1; (*Ge)₂(*SiH)GeH; bond to H", "note": "Its own record lists a doubt.", "r²SCAN+rVV10": -1.4, "HSE06-D3(BJ)": -1.41, "rev-vdW-DF2": -1.49, "RPBE": -1.51}], "agreement": {"margin": 0.03, "all methods but RPBE": {"on_each_member's_sign": {"agree": 2, "disagree": 0}, "on_each_pair's_order": {"agree": 1, "disagree": 0}}, "all methods": {"on_each_member's_sign": {"agree": 2, "disagree": 0}, "on_each_pair's_order": {"agree": 1, "disagree": 0}}, "HSE06-D3(BJ) against r²SCAN+rVV10": {"on_each_member's_sign": {"agree": 2, "disagree": 0}, "on_each_pair's_order": {"agree": 1, "disagree": 0}, "mean_difference": 0.025, "mean_absolute_difference_as_percent_of_the_mean_size": 3.4, "mean_absolute_difference_in_changes_between_members_as_percent_of_their_mean_size": 9.2}, "rev-vdW-DF2 against r²SCAN+rVV10": {"on_each_member's_sign": {"agree": 2, "disagree": 0}, "on_each_pair's_order": {"agree": 1, "disagree": 0}, "mean_difference": -0.07, "mean_absolute_difference_as_percent_of_the_mean_size": 6.9, "mean_absolute_difference_in_changes_between_members_as_percent_of_their_mean_size": 5.3}, "RPBE against r²SCAN+rVV10": {"on_each_member's_sign": {"agree": 2, "disagree": 0}, "on_each_pair's_order": {"agree": 1, "disagree": 0}, "mean_difference": -0.115, "mean_absolute_difference_as_percent_of_the_mean_size": 11.3, "mean_absolute_difference_in_changes_between_members_as_percent_of_their_mean_size": 1.3}}}]}